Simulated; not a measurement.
{"formula": "NbNi4Pt", "space_group": "F-43m", "property": "Bader charges", "method": {"name": "r²SCAN, with Bader's analysis of the density", "program": "our DFT code", "known_error": "In our tests on over 100 crystals, our DFT code's and VASP's mean charges of an element differed by 0.01 e in the median, and by about 0.3 e at most, in perchlorates, where our DFT code's match a calculation with all the electrons."}, "notes": ["A Bader charge is not an oxidation state: in a salt it's usually smaller, and in an alloy it also counts how the atoms share the space.", "Our own script averages the atoms' charges, and gives any maximum of the density on a bond between two like atoms of a non-metal or metalloid to those atoms.", "Electrons between the atoms, as in an electride, count as an atom's unless the density has a maximum there.", "The values leave out spin–orbit coupling."], "caution": "The crystal's structure or ground state is in some doubt; see the notes after the results.", "values": {"mean_charges_e": {"Nb": 1.52, "Ni": -0.17, "Pt": -0.86}, "mean_basin_volumes_Å3": {"Nb": 12.4, "Ni": 10.6, "Pt": 18.0}}, "structure": {"cell": {"a": 6.633}, "sites": [["Nb", "4a", 0, 0, 0], ["Ni", "16e", 0.6248, 0.6248, 0.6248], ["Pt", "4c", 0.25, 0.25, 0.25]], "relaxed_in": "r²SCAN", "starting_structure": "a calculated one from the Alexandria database"}, "ground_state": {"method": "r²SCAN", "program": "our DFT code", "energy_above_hull_meV_per_atom": 0, "magnetic_order": "ferromagnetic"}, "notes_on_the_results": {"notes": ["The remaining notes are on the crystal's structure and ground state.", "DFT often gives a metal weak moments that the real one lacks, so this one's may not be real."]}, "run_times": {"this_property": ["Our DFT code, r²SCAN single point with Bader charges (6 atoms, 12×12×12 k-mesh, spin-polarised): 46 s on 4 vCPUs (AMD EPYC)."]}}